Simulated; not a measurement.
{"film": "amorphous In–Ga–Zn oxide (In:Ga:Zn = 3:1:2)", "defect": "one added H", "method": "Plane-wave PAW DFT in VASP 6.6.1, with the potentials In_d, Ga_d_GW, Zn, O and H, at 450 eV, in a periodic amorphous cell of about 72 metal atoms, made self-consistent at the one k-point (¼, ¼, ¼). Each run begins with a rough one in PBEsol, which in a charged cell gives a BRMIX warning, as it starts from neutral atoms. Every run is a single point at a structure that r²SCAN relaxed in our DFT code, in a cell that a learned potential had quenched. A defect's structure is a minimum from a search about one site. It needn't be the lowest there, nor its charge the stable one. The cell has one defect for about 100 O, and a uniform background cancels any charge. Its O are matched to the perfect film's by the least movement, which also names any vacant site, and a distance from the defect is from the nearest of that site and its H. r²SCAN and LAK are meta-GGAs, and HSE06 is a screened hybrid. A shift is a core electron's binding energy, as XPS sees it, less its element's mean in the perfect cell. An initial-state shift has no hole, and is that of the depth of r²SCAN's 1s level, for the metals too. A shift with the hole comes from the cost in total energy of taking an electron from one atom's O 1s, In 3d, Ga 2p or Zn 2p shell and out of the cell, while the valence electrons relax, without spin, and the atoms and the other core electrons are held. That cost less the 1s level's depth is set against its mean over eight O, or two atoms of that metal, drawn at random from the perfect cell, and the difference is added to the initial-state shift. A defect's cell is aligned with the perfect one on the levels of the half of the atoms that lie furthest from the defect. The atoms described are any hydroxyl's O, the nearest metal to any H on metal and, where electrons are trapped, the nearby metal or pair of metals whose spheres gain most s electrons in r²SCAN. Beside an H, those must also match the metals that hold the electrons in our DFT code. If that leaves no O or no metal, the most changed one is added, which is that within 4 Å whose 1s level the defect moves most, up or down. In, Ga and Zn count as bonded to O within 2.65, 2.35 and 2.5 Å, and to H within 2.45, 2.2 and 2.25, and H to O within 1.3.", "film's_making": "The film is modelled by 7 cubic, periodic and stoichiometric cells of 168 atoms, with no surface and no hydrogen of their own. A learned potential cooled each from a melt, at 10 K/ps from 1,900 to 700 K, at no pressure. 1 more of this film's cells was dropped for beginning to crystallise. r²SCAN relaxed the cells to zero pressure, though a cube keeps a shear stress of about 1 GPa, and aged them: it put a vacancy (neutral, and +2) or a proton at each O, or a hydride beside each metal atom, relaxed, undid that and relaxed again, and kept any form that was over 0.04 eV lower with no O–O or metal–metal bond. A wider search can still find lower ones. A sputtered or ALD film isn't made so, and its structure may differ.", "known_errors": "An initial-state shift can have the wrong sign beside a defect: in our first 450 or so defects, r²SCAN's hole added 0.4 to 1.0 eV at a hydroxyl, and took 0.3 to 1.0 eV from a metal with trapped electrons, 0.2 ± 0.1 from a hydride's metal and 0.1 ± 0.2 from an O beside a vacancy. Beside a charged defect that was alone, with no free carriers, the shifts would be roughly 0.2 eV higher for each positive charge and lower for each negative one, which can be 100% of them, and that isn't added. The few drawn atoms leave the zero of the shifts with a hole unsure by about 0.04 eV, or 8% of a shift of 0.5 eV. In five defects' cells, a cutoff of 600 eV or four k-points moved r²SCAN's shifts by at most 0.01 eV, or 2% of their mean size. Between gases, such shifts were within about 5% of those of PySCF with all electrons, though each metal had only two or three gases. No larger cell was tried, and no second code has repeated a film.", "lab_check": "Against hydroxyls' measured O 1s shifts in eight crystalline hydroxides and oxyhydroxides, r²SCAN's were 14% (0.16 eV) off on average, mostly too small, which passes our bar of 25%. LAK's and HSE06's were 12% off. In amorphous InGaZnO₄, ZnGa₂O₄ and ZnAl₂O₄, seven separations of O 1s from a metal's line, less the same in that metal's own oxide, were 92% (0.23 eV) off in r²SCAN, which misses that bar, though the sources themselves scatter by 0.1 to 0.3 eV. The shifts of metal–metal bonds in GaSe and InSe had the right sign and were 33% too small, but are too few for a test. No shift at a vacancy or a hydride was checked.", "series": "XPS shifts: added H atoms in amorphous In–Ga–Zn oxide (In:Ga:Zn = 3:1:2)", "cell": {"name": "cell 3, site 82", "atoms_with_no_defect": "In36 Ga12 Zn24 O96", "side_Å": 13.04, "film's_density_g/cm³": 6.19}, "charge": "−1", "hydrogen_is": "a hydroxyl", "atoms_within_4_Å_of_the_defect_or_described_below,_by_their_numbers_in_this_cell,_xyz_in_Å": "H 168: 0.00 0.00 0.00; O 86: 0.42 -0.59 -0.65; O 85: 0.84 1.57 1.07; O 101: -1.46 -0.80 1.52; Zn 59: -0.55 -2.19 0.26; In 28: 2.03 1.07 -0.64; In 19: -0.54 -0.04 -2.63; O 82: -2.17 0.61 -1.55; In 33: -0.50 0.85 2.61; In 26: -2.98 0.14 0.28; O 159: 0.97 1.40 -2.50; O 76: -2.37 -2.43 -0.49; O 137: 0.57 -3.04 1.62; O 97: -2.65 1.74 1.62; O 124: 0.39 -3.45 -1.23; O 145: 3.33 -0.52 -1.49; In 30: 2.11 -2.33 -1.95; O 160: 3.07 -0.78 2.01; Zn 62: 1.67 -1.76 2.93; O 134: 0.95 -1.36 -3.50; In 22: 3.83 3.20 -1.07", "about_this_form": ["Its H is bonded as at charge +1, and metals nearby trap the two further electrons. Except in Ga-rich films with no In, such forms nearly always lie over their site's form at +1 in HSE06, even with the Fermi level at the conduction edge.", "The film doesn't go back once this defect is undone, so its changes include a lasting rearrangement."], "atoms": [{"line": "O 1s of atom 86", "is": "a hydroxyl's O", "neighbours_(and_how_many_O_each_metal_has)": "Zn at 2.08 Å (5 O), In at 2.27 Å (6 O), In at 2.31 Å (4 O); H at 0.976 Å", "from_the_defect_Å": 0.98, "in_the_perfect_film": "Zn at 1.98 Å (5 O), In at 2.06 Å (5 O), In at 2.18 Å (6 O), In at 2.20 Å (6 O)", "moved_from_there_Å": 0.53, "initial-state_shift_in_r²SCAN_eV": 1.13, "of_which_the_change_from_the_perfect_film_eV": 1.22, "shift_with_the_hole_eV": {"r²SCAN": 1.79, "LAK": 1.94, "HSE06": 1.8}}, {"line": "In 3d of atom 28", "is": "a metal with a share of the trapped electrons", "neighbours": "O at 2.15, 2.16, 2.22 and 2.31 Å; nearest metal In at 2.82 Å", "from_the_defect_Å": 2.38, "in_the_perfect_film": "O at 2.06, 2.07, 2.07, 2.10 and 2.24 Å; nearest metal Zn at 2.98 Å", "moved_from_there_Å": 0.57, "s_electrons_gained_in_r²SCAN": 0.11, "initial-state_shift_in_r²SCAN_eV": 0.51, "of_which_the_change_from_the_perfect_film_eV": 0.81, "shift_with_the_hole_eV": {"r²SCAN": -0.03, "LAK": -0.06, "HSE06": -0.04}}, {"line": "In 3d of atom 22", "is": "a metal with a share of the trapped electrons", "neighbours": "O at 2.05, 2.14, 2.15 and 2.37 Å; nearest metal In at 2.82 Å", "from_the_defect_Å": 5.1, "in_the_perfect_film": "O at 2.06, 2.10, 2.10, 2.14 and 2.22 Å; nearest metal In at 3.10 Å", "moved_from_there_Å": 0.42, "s_electrons_gained_in_r²SCAN": 0.1, "initial-state_shift_in_r²SCAN_eV": 0.21, "of_which_the_change_from_the_perfect_film_eV": 0.12, "shift_with_the_hole_eV": {"r²SCAN": -0.32, "LAK": -0.38, "HSE06": -0.35}}], "other_atoms_within_4_Å": {"columns": "the atom (and its neighbours), its distance from the defect in Å, its initial-state shift in r²SCAN, and the change in that from the perfect film, in eV", "rows": ["O 85 (In3) 2.08 -0.10 0.34", "O 101 (In3Zn) 2.26 -0.04 0.03", "Zn 59 (5 O) 2.27 -0.10 0.34", "In 19 (6 O) 2.69 0.07 0.30", "O 82 (In3) 2.73 0.07 0.32", "In 33 (6 O, was 5 O) 2.78 -0.14 0.11", "In 26 (5 O) 3.00 -0.01 0.14", "O 159 (In2Ga) 3.02 -0.11 0.07", "O 76 (InGaZn, was In2GaZn) 3.43 0.35 0.25", "O 137 (InZn3) 3.49 0.24 0.09", "O 97 (In3Zn, was In2Zn) 3.56 -0.07 0.20", "O 124 (In3Zn) 3.68 -0.02 0.49", "O 145 (In3Zn) 3.68 0.61 0.27", "In 30 (5 O, was 6 O) 3.69 0.52 0.35", "O 160 (GaZn2) 3.75 0.10 -0.25", "Zn 62 (4 O) 3.80 0.10 -0.01", "O 134 (In3Zn) 3.88 0.64 0.38"]}, "initial-state_shifts_in_r²SCAN_of_the_cell's_95_O_other_than_a_hydroxyl's": {"mean_change_from_the_perfect_film_of_the_11_within_4_Å_eV": 0.2, "greatest_eV": {"here": 0.85, "at_the_same_sites_in_the_perfect_film": 0.95}, "number_over_+0.8_eV": {"here": 2, "at_the_same_sites_in_the_perfect_film": 2}}, "rough_addition_to_the_shifts_beside_the_defect_if_it_were_alone,_with_no_background_or_free_carriers,_as_a_point_charge_in_the_film's_calculated_static_permittivity_eV": -0.19, "mean_seconds_for_one_hole_on_16_vCPUs,_with_the_last_two_starting_from_r²SCAN's_orbitals": {"the start in PBEsol": 175, "r²SCAN": 308, "LAK": 446, "HSE06": 1866}, "run_times": ["r²SCAN ground state, with core levels and field gradients, in VASP, 2 runs (168 to 169 atoms): 530 to 805 s each on 16 vCPUs (AMD EPYC, Intel Xeon).", "single points with a core hole in r²SCAN, then LAK, then HSE06, in VASP, 3 runs (169 atoms): 2,585 to 2,919 s each on 16 vCPUs (AMD EPYC, Intel Xeon).", "LAK ground state, with core levels and field gradients, in VASP (169 atoms): 942 s on 16 vCPUs (AMD EPYC).", "HSE06 ground state, with core levels and field gradients, in VASP (169 atoms): 2,447 s on 16 vCPUs (AMD EPYC)."]}